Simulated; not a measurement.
{"formula": "MgPd2Pt4", "space_group": "C2/m", "property": "relaxed structure and formation energy", "method": {"name": "r²SCAN", "program": "dft", "known_error": "On alloys and other crystals with few anions or none in our tests, it missed measured formation enthalpies by 0.05 eV per atom and volumes by 1.5% on average. Its competing phases and elements may have used any of our builds. Put on one zero, their energies agreed within 0.13 meV per atom in nine of ten, but about one magnetic run in fifty ended in another state."}, "notes": ["A learned potential took the relaxation's first steps, and DFT finished it. No distortion of lower symmetry was looked for, except any that an order of spins or orbitals brings, so the crystal may be unstable against one.", "The values with spin–orbit coupling rest on a further run, with no atom moved. All the others leave it out.", "The hull is built from a list of measured and predicted phases of these elements, in the same method. Most of those were relaxed by a learned potential and then loosely by DFT, which in a few left the potential's cell as it was.", "In our tests the cohesive energies of 22 transition metals missed by 0.4 eV per atom on average, and a compound carries its elements' errors in proportion.", "The states at the Fermi level are averaged over about 0.1 eV.", "A label such as Pt1 counts that element's sites, in the structure's order.", "The formation energy is relative to hcp Mg, fcc Pd (ferromagnetic in r²SCAN, unlike the real metal; the moments lower that metal by about 10 meV per Pd atom) and fcc Pt.", "Our list of phases has no other structure of this formula, so none was compared."], "values": {"formation_energy_eV_per_atom": -0.323, "energy_above_hull_meV_per_atom": 58, "cohesive_energy_eV_per_atom": 4.99, "band_gap_eV": 0.0, "states_at_fermi_level_per_eV_per_atom": 1.1, "unenhanced_sommerfeld_coefficient_mJ_per_K2_per_mol_of_atoms": 2.6, "density_g_per_cm3": 15.88, "volume_Å3_per_atom": 15.2, "magnetic_order": "none", "formation_energy_with_spin_orbit_eV_per_atom": -0.317, "band_gap_with_spin_orbit_eV": 0.0, "states_at_fermi_level_with_spin_orbit_per_eV_per_atom": 0.99, "dimensions_of_bonding": 3, "is_polar": false, "nearest_neighbours_Å": {"Mg–Pd": 2.74, "Pt–Pt": 2.75}, "neighbours": {"Mg": "6 Pd (4 at 2.74 and 2 at 2.79 Å) and 6 Pt (2 at 2.75 and 4 at 2.82 Å) [cuboctahedron]", "Pd": "3 Mg (2 at 2.74 and 1 at 2.79 Å), 7 Pt at 2.75 to 2.81 Å and 2 Pd at 2.79 Å [cuboctahedron]", "Pt1": "8 Pt at 2.75 to 2.82 Å, 1 Mg at 2.75 Å and 3 Pd at 2.81 Å [cuboctahedron]", "Pt2": "6 Pt (3 at 2.75, 1 at 2.77 and 2 at 2.82 Å), 4 Pd (1 at 2.75, 1 at 2.77 and 2 at 2.78 Å) and 2 Mg at 2.82 Å [cuboctahedron]"}, "shortest_distances_of_other_pairs_Å": {"Mg–Mg": 3.95}, "lowest_mixture_of_other_formulas": [{"formula": "MgPd2Pt5", "space_group": "I4/mmm", "share_of_atoms": 0.714, "formation_energy_eV_per_atom": -0.351, "structure_is_from": "Alexandria"}, {"formula": "MgPt3", "space_group": "Pm-3m", "share_of_atoms": 0.143, "formation_energy_eV_per_atom": -0.625, "structure_is_from": "the Materials Project"}, {"formula": "MgPd6Pt", "space_group": "Fm-3m", "share_of_atoms": 0.143, "formation_energy_eV_per_atom": -0.291, "structure_is_by_analogy": true}], "energy_above_that_mixture_meV_per_atom": 58}, "structure": {"cell": {"a": 8.683, "b": 3.952, "c": 6.293, "beta": 99.87}, "sites": [["Mg", "2a", 0, 0, 0], ["Pd", "4i", 0.2881, 0, 0.8607], ["Pt", "4i", 0.1432, 0, 0.4256], ["Pt", "4i", 0.4293, 0, 0.2875]], "relaxed_in": "r²SCAN", "before_relaxation": {"source": "a calculated one from the Alexandria database", "space_group": "C2/m", "cell": {"a": 8.759, "b": 3.99, "c": 6.327, "beta": 99.48}, "sites": [["Mg", "2a", 0, 0, 0], ["Pd", "4i", 0.2882, 0, 0.8599], ["Pt", "4i", 0.1426, 0, 0.4252], ["Pt", "4i", 0.4284, 0, 0.2874]]}}, "notes_on_the_results": {"notes": ["No lower state came from starting with parallel or opposed spins."]}, "run_times": {"relaxation_and_ground_state": ["The learned potential PET-MAD, first guess at the structure, which DFT may not use (7 atoms): 10 s on 4 vCPUs (AMD EPYC).", "r²SCAN single point, 15 runs (7 atoms): from 8 s (300 k-points, light settings) to 24 s (300 k-points, spin-polarised, light settings) on 4 vCPUs (AMD EPYC), summing to 4.7 min.", "r²SCAN single point, 4 runs (14 atoms, spin-polarised, light settings): from 13 s (160 k-points) to 22 s (192 k-points) on 16 vCPUs (AMD EPYC), summing to 65 s.", "r²SCAN relaxation (7 atoms, 400 k-points, 5 steps): 11 s on 16 vCPUs (AMD EPYC).", "r²SCAN single point with band energies (7 atoms, 480 k-points, bands at 516 k-points): 13 s on 16 vCPUs (AMD EPYC).", "r²SCAN single point with density of states (7 atoms, 192 k-points, 1,536-point k-mesh for the density of states): 12 s on 16 vCPUs (AMD EPYC).", "r²SCAN+SOC single point with density of states (7 atoms, 192 k-points, 1,536-point k-mesh for the density of states): 30 s on 16 vCPUs (AMD EPYC).", "Together these used 54 vCPU-minutes."]}}